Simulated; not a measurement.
{"formula": "BaMg2Bi2", "space_group": "P-3m1", "property": "point defect", "of": {"defect": "O on Bi's site"}, "method": {"name": "r²SCAN+rVV10 supercell at one k-point, searched from several starting structures in PBEsol, corrected for its size, and set against HSE06's band edges", "program": "VASP 6.6.1, with our DFT code for the band edges and the permittivity, and pydefect 0.10.1 for the correction", "known_error": "Twenty donors' levels were 0.15 eV from measured ones on average, but the seven deeper than 0.1 eV were 0.4 off and the worst 1.4; formation energies were 0.5 eV off for Schottky and Frenkel pairs, nearly all in halides, and a like calculation of neutral oxygen vacancies was 0.8 eV off."}, "notes": ["Charges from +1 to −1 were calculated, in a supercell of 50 atoms whose images lie 11.8 Å apart. There, at one mean-value k-point, away from Γ, VASP relaxed nine defect structures with PBEsol, and then, with r²SCAN+rVV10, the best at each charge that the defect held. A relaxation stops, often at its first step in the second functional, once it is predicted to gain under 4 meV more in the first or 8 meV in the second, and that gain is counted. One that runs out of steps may have up to 50 meV left. The size correction (after Kumagai and Oba) uses a static permittivity of 15.5 to 17.2 by axis.", "O₂ is taken as no richer than at 1000 K and 1 bar, and all else is at 0 K.", "Only the nearest neighbours are listed, so longer bonds may be left out.", "The remaining notes are on the crystal's structure and ground state.", "The ground state's two gaps alone don't show whether spin–orbit coupling has inverted the bands.", "Without spin–orbit coupling, the gap in r²SCAN+rVV10 of a compound of Pb, Bi or Po can be far wider than the real one, as it is in PbTe and Bi₂Te₃.", "With spin–orbit coupling a gap in r²SCAN+rVV10 is usually too narrow, unless the bands are inverted, so it needn't be nearer the real one than the gap without."], "structure": {"cell": {"a": 4.864, "c": 8.247}, "sites": [["Ba", "1a", 0, 0, 0], ["Mg", "2d", "1/3", "2/3", 0.3778], ["Bi", "2d", "1/3", "2/3", 0.7357]], "relaxed_in": "r²SCAN+rVV10", "starting_structure": "a measured one from the Crystallography Open Database"}, "values": {"host_band_gap_eV": 1.12, "stable_charges": [1, 0, -1], "transition_levels": [{"charges": "+1/0", "above_valence_band_eV": 0.52, "below_conduction_band_eV": 0.6}, {"charges": "0/-1", "above_valence_band_eV": 0.92, "below_conduction_band_eV": 0.2}], "formation_energy_with_fermi_level_at_valence_band_top_eV": {"+1": 2.29, "0": 2.81, "-1": 3.73}, "formation_energy_with_fermi_level_in_mid_gap_eV": 2.81, "growth_for_these_energies": {"favours_the_defect": "most", "chemical_potentials_from_elements_at_0_K_eV": {"O": -6.05, "Bi": -1.4}, "in_equilibrium_with": ["elemental Mg", "solid MgO from the Materials Project", "solid Ba₂MgBi₂ (structure by analogy)"]}, "unpaired_electrons": {"+1": 0, "0": 1, "-1": 0}, "capture_of_a_carrier": {"charge_before": 1, "captures": "electron", "zero_phonon_line_eV": 0.6, "relaxation_energy_eV": 0.18, "mean_phonon_energy_meV": 28, "huang_rhys_factor": 6.6, "classical_barrier_to_nonradiative_capture_eV": 0.24, "emission_peak_if_radiative_eV": 0.42, "emission_width_at_300_K_eV": 0.24}}, "ground_state": {"method": "r²SCAN+rVV10", "program": "our DFT code", "energy_above_hull_meV_per_atom": 0, "magnetic_order": "none"}, "notes_on_the_results": {"notes": ["Aligned by the mean electrostatic potential, HSE06's valence-band top lies 0.15 eV below r²SCAN+rVV10's, and its conduction-band bottom level with r²SCAN+rVV10's, whose gap is 0.97 eV with the supercell's settings. These values leave out spin–orbit coupling, which narrows the ground state's gap by 0.59 eV. Unless it is said below, a deep level stays put while those edges move, so its depth changes by that edge's shift.", "At a charge of +1, it has 4 Mg at 2.04 to 2.12 Å, where Bi had 4 Mg at 2.96 Å and 3 Ba at 3.56 Å (of which 3 Ba are now 4.59 to 4.62 Å away), and lies 1.2 Å off the site, and 3 Mg atoms have moved 0.7 Å towards the defect's site. At a charge of 0, with one unpaired electron and 46% of the atoms' spin on one O and three Ba, it has 4 Mg at 2.00 to 2.07 Å, where Bi had 4 Mg at 2.96 Å and 3 Ba at 3.56 Å (of which 3 Ba are now 4.55 to 4.58 Å away), and lies 1.3 Å off the site, and 3 Mg atoms have moved 0.8 Å towards the defect's site. At a charge of −1, it has 4 Mg at 1.96 to 2.03 Å, where Bi had 4 Mg at 2.96 Å and 3 Ba at 3.56 Å (of which 3 Ba are now 4.57 to 4.64 Å away), and lies 1.4 Å off the site, and 3 Mg atoms have moved 0.8 to 0.9 Å towards the defect's site.", "At a charge of +1 the defect can capture an electron from the conduction-band bottom, which frees 0.60 eV. The atoms then move, by 2.8 amu^½ Å in mass-weighted distance, and give 0.18 eV to phonons, so the emission peaks at 0.42 eV. Of that relaxation, 0.05 eV is the correction for the cell's size, mostly for the ions' polarisation beyond it. The motion and its forces are only those within the cell. By the forces that set off that motion, the phonons' mean energy is 28 meV, and so the Huang–Rhys factor is 6.6. That makes the band 0.17 eV wide at half its height in the cold, and 0.24 eV at 300 K. The two states' parabolas cross 0.24 eV up, which is the classical barrier to capture without light. Any error in HSE06's gap passes into these energies. Stiff modes rule the phonons' mean energy, so the Huang–Rhys factor is a lower bound. In our tests in GaN, this method's emission peaks were 0.15 to 0.9 eV too low."]}, "run_times": {"this_property": ["Our DFT code, r²SCAN single point, 2 runs (5 atoms): 4 s (75 k-points) and 6 s (288 k-points) on 4 vCPUs (AMD EPYC).", "Our DFT code, r²SCAN single point with band energies, 4 runs (5 atoms): from 5 s (75 k-points, bands at 12 k-points) to 8 s (75 k-points, bands at 68 k-points) on 4 vCPUs (AMD EPYC), summing to 26 s.", "Our DFT code, HSE06 single point with band energies (5 atoms, 144 k-points, bands at 2 k-points): 38 s on 16 vCPUs (AMD EPYC).", "Our DFT code, r²SCAN DFPT Γ-point phonons, permittivity and Born charges with their ground state (5 atoms, 196 k-points, 847-point k-mesh for the density and further k-points of its own for the field's response): 57 s on 16 vCPUs (AMD EPYC).", "pydefect, finite-size charge corrections, 9 runs: 2 s each on 4 vCPUs, summing to 18 s.", "Its runs, timed or not, include those on the perfect crystal, and any on an element, but not those behind its hull of competing phases."]}}